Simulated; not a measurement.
{"formula": "YPO4", "space_group": "I4_1/amd", "property": "the optical frequencies, with the atoms that move in each", "method": {"name": "lattice dynamics at Γ, starting from the crystal as relaxed in RPBE", "program": "our DFT code", "run_in": "RPBE", "as_run": ["Our DFT code calculated the vibrations at Γ by perturbation theory in RPBE, for the relaxed crystal."], "in_general": "The harmonic frequencies at the zone centre of the primitive cell are calculated in the ground state's own method and magnetic order, for a metal or an insulator. They leave out the longitudinal shift, anharmonicity and the rest of the zone, so they can't show that a crystal is stable. Against 15 or more crystals' measurements, r²SCAN's and HSE06's highest frequency was typically 2 or 3% off, more if soft. Our DFT code gives the force constants, or VASP the forces on displaced atoms, from which our own scripts take them. The scripts impose the crystal's symmetry and the acoustic sum rule, and find the modes."}, "notes": ["Our DFT code calculated the vibrations at Γ by perturbation theory in RPBE, for the relaxed crystal."], "structure": {"origin_choice": 2, "cell": {"a": 7.069, "c": 6.082}, "sites": [["Y", "4a", 0, 0.75, 0.125], ["P", "4b", 0, 0.25, 0.375], ["O", "16h", 0, 0.0774, 0.2141]], "relaxed_in": "RPBE", "starting_structure": "a measured one from the Crystallography Open Database"}, "values": {"lowest_optical_vibration_at_Γ_in_cm⁻¹": 126, "highest_vibration_at_Γ_without_the_longitudinal_shift_in_cm⁻¹": 991}, "notes_on_the_results": {"notes": ["Optical vibrations at Γ in cm⁻¹, each with the element that has the largest share of its kinetic energy: 126 (100% O), 151 (×2, 47% Y), 166 (87% Y), 187 (×2, 50% Y), 189 (×2, 49% O), 220 (100% O), 253 (×2, 76% O), 272 (49% Y), 288 (64% O), 309 (×2, 97% O), 310 (100% O), 391 (100% O), 460 (100% O), 488 (×2, 75% O), 523 (100% O), 543 (×2, 80% O), 595 (67% O), 614 (71% O), 914 (100% O), 922 (×2, 57% O), 927 (100% O), 955 (×2, 57% O), 989 (58% O), 991 (53% O). In a polar crystal these are the transverse frequencies.", "Each element's frequency in cm⁻¹, if one of its atoms moved in every primitive cell, all in step, with the other atoms held, as a root mean square over sites and directions: Y 181, P 694 and O 554. The root mean square of all the frequencies at Γ, with the three acoustic ones as zero, is 539 cm⁻¹."]}, "run_times": {"this_calculation": ["Our DFT code, RPBE DFPT Γ-point phonons with their ground state (12 atoms, 4×4×4 k-mesh): 33 s on 4 vCPUs (Intel Xeon)."]}}